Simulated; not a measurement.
{"formula": "C6H9KO8", "space_group": "P2_1", "property": "band gap", "method": {"name": "HSE06, without phonons or spin–orbit coupling, but for the values that name the coupling", "program": "dft"}, "notes": ["HSE06's band edges were sought on its k-mesh, at points where the ground state's bands lie at or near their edges, and where its own levels pointed to a narrower gap. So a place that symmetry doesn't fix is usually taken from those bands, and is only rough.", "Coordinates of k are in the reciprocal axes of the conventional cell."], "values": {"band_gap_eV": 6.32, "gap_type": "indirect", "valence_top_at": "near k = (0.14, 0, 0)", "conduction_bottom_at": "zone-boundary point k = (0.5, 0, −0.5)", "least_direct_gap_eV": 6.35, "least_direct_gap_at": "zone-boundary point k = (0.5, 0, −0.5)", "band_gap_with_spin_orbit_eV": 6.32}, "structure": {"cell": {"a": 4.742, "b": 10.689, "c": 8.313, "beta": 90.95}, "sites": [["K", "2a", 0.1667, -0.0001, 0.2829], ["H", "2a", -0.014, 0.864, 0.8884], ["H", "2a", 0.0549, 0.2488, 0.5184], ["H", "2a", 0.1459, 1, 0.7241], ["H", "2a", 0.136, 0.1603, 0.9317], ["H", "2a", 0.253, 0.7782, 0.0785], ["H", "2a", 0.2708, 0.5968, 0.3298], ["H", "2a", 0.3808, 0.2446, 0.1315], ["H", "2a", 0.3547, 0.5201, 0.0418], ["H", "2a", 0.4216, 0.4152, 0.3943], ["C", "2a", 0.2797, 0.7689, 0.6368], ["C", "2a", 0.3041, 0.9586, 0.8053], ["C", "2a", 0.3777, 0.6505, 0.2369], ["C", "2a", 0.4024, 0.2344, 0.6794], ["C", "2a", 0.4806, 0.8665, 0.7063], ["C", "2a", 0.4793, 0.0622, 0.8827], ["O", "2a", 0.1177, 0.815, 0.5245], ["O", "2a", 0.1686, 0.894, 0.9321], ["O", "2a", 0.1679, 0.722, 0.1572], ["O", "2a", 0.2538, 0.1775, 0.5714], ["O", "2a", 0.2738, 0.6616, 0.6892], ["O", "2a", 0.3085, 0.1321, 0.9894], ["O", "2a", 0.3039, 0.3102, 0.2012], ["O", "2a", 0.3771, 0.3449, 0.7201]], "relaxed_in": "r²SCAN+rVV10", "starting_structure": "a measured one from the Crystallography Open Database"}, "ground_state": {"method": "r²SCAN+rVV10", "program": "dft", "energy_above_hull_meV_per_atom": 153, "band_gap_eV": 5.02, "magnetic_order": "none"}, "notes_on_the_results": {"notes": ["Spin–orbit coupling doesn't change the gap in r²SCAN on this structure, and so is taken not to change HSE06's."], "on_the_method": {"known_error": "In our tests on 19 crystals other than halides to which it gave over 6 eV, HSE06 missed the measured gap, mostly an edge of absorption, by 0.65 eV on average, and was usually too narrow."}}, "run_times": {"this_property": ["HSE06 single point with band energies (48 atoms, 16 k-points, bands at 6 k-points): 52 s on 16 vCPUs (AMD EPYC).", "r²SCAN single point, 2 runs (48 atoms): 11 s (36 k-points) and 23 s (96 k-points) on 16 vCPUs (AMD EPYC).", "r²SCAN single point with band energies, 2 runs (48 atoms, 36 k-points): 16 s (bands at 28 k-points) and 41 s (bands at 80 k-points) on 16 vCPUs (AMD EPYC).", "r²SCAN+SOC single point with band energies (48 atoms, 36 k-points, with a search for the band edges over many further k-points): 2.1 min on 16 vCPUs (AMD EPYC).", "Together these used 72 vCPU-minutes.", "Of these, the runs added for a study of the band edges with spin–orbit coupling (methods run: r²SCAN, r²SCAN+SOC) used 58 vCPU-minutes.", "A calculation may also rest on runs that weren't added for it."]}}